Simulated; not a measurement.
{"formula": "CdSnAs2", "space_group": "I-42d", "property": "the elastic constants, and the bulk, shear and Young's moduli", "method": {"name": "small strains, starting from the crystal as relaxed in PBE+D3", "program": "our DFT code", "run_in": "PBE+D3", "as_run": ["Our DFT code strained the relaxed crystal, in PBE+D3."], "in_general": "The cell is strained slightly along each independent direction, its atoms are relaxed, and the elastic constants are read from the stresses, in the ground state's own method and magnetic order. The moduli are Hill's means for a dense polycrystal at 0 K. They say how a perfect crystal gives at first, and nothing of when it yields or breaks. Our DFT code, VASP or ABINIT gives the forces and stresses, and our own scripts fit the constants to them. Outside our DFT code they also relax the atoms, and they correct VASP's stress for its cutoff."}, "notes": ["Our DFT code strained the relaxed crystal, in PBE+D3."], "values": {"bulk_modulus_in_GPa": 53, "shear_modulus_in_GPa": 23, "Young's_modulus_in_GPa": 60}, "structure": {"cell": {"a": 6.133, "c": 12.011}, "sites": [["Cd", "4a", 0, 0, 0], ["Sn", "4b", 0, 0, 0.5], ["As", "8d", 0.252, 0.25, 0.125]], "relaxed_in": "PBE+D3", "starting_structure": "a calculated one from the Materials Project"}, "notes_on_the_results": {"notes": ["Elastic constants in GPa (atoms relaxed under strains of about 1%, x along a and y in the plane of a and b): C₁₁ = 72.6, C₁₂ = 43.5, C₁₃ = 43.6, C₃₃ = 70.5, C₄₄ = 31.7, C₆₆ = 31.0.", "A polycrystal, by Hill's mean: bulk modulus 53.0 GPa, shear modulus 22.8 GPa, Young's modulus 59.9 GPa, Poisson's ratio 0.31."]}, "run_times": {"this_calculation": ["Our DFT code, PBE+D3 relaxation in a fixed cell for the elastic constants, 4 runs (8 atoms, 11×11×11 k-mesh): from 49 s (5 steps) to 2.1 min (6 steps) on 16 vCPUs, summing to 6.0 min."]}}